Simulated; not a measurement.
{"formula": "Au2O(SeO3)2", "space_group": "Pba2", "property": "point defect", "of": {"defect": "O vacancy", "site": ["O", "2a", 0, 0, 0.6879]}, "method": {"name": "r²SCAN+rVV10 supercell at one k-point, searched from several starting structures in PBEsol, corrected for its size, and set against HSE06's band edges", "program": "VASP 6.6.1, with our DFT code for the band edges and the permittivity, and pydefect 0.10.1 for the correction", "known_error": "Seven anion vacancies' levels were 0.6 eV from measured ones on average; formation energies were 0.5 eV off for Schottky and Frenkel pairs, nearly all in halides, and a like calculation of neutral oxygen vacancies was 0.8 eV off."}, "notes": ["Charges from +2 to −2 were calculated, in a supercell of 88 atoms whose images lie 10.5 Å apart. There, at one mean-value k-point, away from Γ, VASP relaxed twelve defect structures with PBEsol, and then, with r²SCAN+rVV10, the best at each charge that the defect held. A relaxation stops, often at its first step in the second functional, once it is predicted to gain under 4 meV more in the first or 8 meV in the second, and that gain is counted. One that runs out of steps may have up to 50 meV left. The size correction (after Kumagai and Oba) uses a static permittivity of 4.3 to 9.6 by axis. Of three sites it is on the one that is lowest at a charge of +2, by 0.45 and 0.81 eV in PBEsol. Its other charges were started only there, and on another site its levels may differ. Of the four sites that O has, only three were calculated.", "The remaining notes are on the crystal's structure and ground state.", "In our tests on compounds of Rh, Ir, Pd, Pt or Au with oxygen or a halogen, the gap in r²SCAN+rVV10 was typically 30 to 50% narrower than HSE06's, which may itself be too wide."], "caution": "Some of these results are doubtful; see the notes after them.", "values": {"host_band_gap_eV": 3.0, "stable_charges": [0, -1], "transition_levels": [{"charges": "0/-1", "above_valence_band_eV": 2.29, "below_conduction_band_eV": 0.71}], "formation_energy_with_fermi_level_at_valence_band_top_eV": {"0": 0.78, "-1": 3.07, "-2": 6.11}, "formation_energy_with_fermi_level_in_mid_gap_eV": 0.78, "growth_for_these_energies": {"chemical_potentials_from_elements_at_0_K_eV": {"O": -0.29}, "in_equilibrium_with": ["elemental Au", "solid Au₂O₃ from the Materials Project"]}, "unpaired_electrons": {"0": 0, "-1": 1}, "capture_of_a_carrier": {"charge_before": -1, "captures": "hole", "zero_phonon_line_eV": 2.29, "relaxation_energy_eV": 0.47, "mean_phonon_energy_meV": 52, "huang_rhys_factor": null, "classical_barrier_to_nonradiative_capture_eV": 1.78, "emission_peak_if_radiative_eV": 1.82, "emission_width_at_300_K_eV": 0.42}}, "structure": {"cell": {"a": 6.911, "b": 11.419, "c": 3.977}, "sites": [["Au", "4c", 0.1927, 0.0645, 0], ["Se", "4c", 0.1059, 0.3271, 0.2644], ["O", "2a", 0, 0, 0.6879], ["O", "4c", 0.0324, 0.2107, 0.0148], ["O", "4c", 0.1223, 0.6247, 0.3614], ["O", "4c", 0.1587, 0.4173, 0.9298]], "relaxed_in": "r²SCAN+rVV10", "starting_structure": "a calculated one from the Materials Project"}, "ground_state": {"method": "r²SCAN+rVV10", "program": "our DFT code", "energy_above_hull_meV_per_atom": 5, "magnetic_order": "none"}, "notes_on_the_results": {"notes": ["Aligned by the mean electrostatic potential, HSE06's valence-band top lies 0.88 eV below r²SCAN+rVV10's, and its conduction-band bottom 0.48 eV above r²SCAN+rVV10's, whose gap is 1.64 eV with the supercell's settings. These values leave out spin–orbit coupling, which widens the ground state's gap by 0.03 eV. Unless it is said below, a deep level stays put while those edges move, so its depth changes by that edge's shift.", "At a charge of 0, its 2 nearest Au (at first 1.96 Å away) move about 0.05 Å inwards. At a charge of −1, with one unpaired electron and 63% of the atoms' spin on two Au, its 2 nearest Au (at first 1.96 Å away) move about 0.2 Å inwards.", "By these energies the crystal can't form from O₂ at 1000 K and 1 bar (−1.10 eV for O), so, of the growths that its competing phases allow, the one that needs the least of that gas is taken, whether or not it is the best. These energies put the crystal 5 meV per atom above its competing phases of other formulas, which is within the functional's error, so it is taken as level with them, which narrows the chemical potentials' range or fixes them.", "At a charge of −1 the defect can capture a hole from the valence-band top, which frees 2.29 eV. The atoms then move, by 6.5 amu^½ Å in mass-weighted distance, and give 0.47 eV to phonons, so the emission peaks at 1.82 eV. Of that relaxation, 0.09 eV is the correction for the cell's size, mostly for the ions' polarisation beyond it. The motion and its forces are only those within the cell. By the forces that set off that motion, the phonons' mean energy is 52 meV, and so the Huang–Rhys factor is 9.0. That makes the band 0.37 eV wide at half its height in the cold, and 0.42 eV at 300 K. The two states' parabolas cross 1.8 eV up, which is the classical barrier to capture without light. Any error in HSE06's gap passes into these energies. Stiff modes rule the phonons' mean energy, and far softer ones the atoms' motion, so that Huang–Rhys factor can't be trusted. The hole is taken from its band's edge, though by this method it first traps itself in this crystal, by 0.26 eV, which would lower the zero-phonon line by as much. In our tests in GaN, this method's emission peaks were 0.15 to 0.9 eV too low.", "HSE06 often makes so wide a gap too narrow, by a few tenths of an eV or, in the widest, by over 2 eV, so levels may lie further from one edge or both than is given, and one just inside the true gap may be missed. The edges' error also passes into the formation energies of charged states, and of those with a shallow or localised carrier."]}, "run_times": {"this_property": ["Our DFT code, r²SCAN single point, 2 runs (22 atoms): 20 s (30 k-points) and 49 s (120 k-points) on 4 vCPUs (AMD EPYC).", "Our DFT code, r²SCAN single point with band energies (22 atoms, 30 k-points, bands at 72 k-points): 19 s on 16 vCPUs (AMD EPYC).", "Our DFT code, r²SCAN single point with band energies, 3 runs (22 atoms): from 22 s (30 k-points, bands at 8 k-points) to 32 s (30 k-points, bands at 26 k-points) on 4 vCPUs (AMD EPYC), summing to 81 s.", "Our DFT code, HSE06 single point with band energies (22 atoms, 30 k-points, bands at 2 k-points): 1.9 min on 16 vCPUs (AMD EPYC).", "Our DFT code, r²SCAN DFPT Γ-point phonons, permittivity and Born charges with their ground state (22 atoms, 48 k-points, further k-points of its own for the field's response): 12 min on 4 vCPUs (Intel Xeon Platinum 8124M).", "pydefect, finite-size charge corrections, 13 runs: 2 to 4 s each on 4 vCPUs, summing to 35 s.", "Its runs, timed or not, include those on the perfect crystal, and any on an element, but not those behind its hull of competing phases."]}}